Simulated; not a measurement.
{"material": "amorphous Hf₆₁La₂₁Lu₁₈ oxide", "family": "amorphous high-κ oxides", "design": {"base": "Hf", "second": "Lu", "second_percent": 18, "third": "La", "third_percent": 21, "fourth": null, "fourth_percent": 0, "nitrogen": 0}, "nominal_atomic_percent": {"Hf": 21.75, "La": 7.49, "Lu": 6.42, "O": 64.35}, "method": "The learned potential PET-MAD-S 1.6 cooled 6 melts of about 101 atoms (starting temperature 4200 to 4400 K) at 91 to 98 K/ps, with its pressure corrected to DFT's, to 45% of their starting temperature, and then to 300 K in a few ps. r²SCAN+rVV10 then relaxed each glass's atoms and volume at 0 K. Springs kept the hot anions from pairing. So fast a quench leaves more disorder than a real glass has, and the composition may really crystallise or unmix. VASP then calculated the cells in r²SCAN+rVV10 at one k-point, without spin. A cell counts as relaxed if no force is over 0.15 eV/Å. A learned potential proposes how the ions follow a strain or a field, and directions in which it slides are pinned. That can leave one cell's modulus a fifth too high. The moduli are Voigt's averages, an upper bound. Neighbours are counted within 1.32 times the cation's usual distance to its three nearest anions, and their means are over the cations. The mean bond length averages each kind of bond's median. The formation energy is from the elements' crystals and molecules, whose runs had their own cutoff and k-meshes, with no correction. The electrons' responses are plain r²SCAN's. The spectrum is of independent electrons on a finer mesh, with the empty bands raised by HSE06's shift. Tauc's line is fitted where α is 30,000 to 200,000 per cm, and no gap is given where it ends well below the cells' lowest transitions. The index is at 633 nm, from ε∞ in a finite field, with that spectrum's dispersion.", "check_against_measurements": {"summary": "Against measurements on dense films and bulk glasses of oxides and oxynitrides, this method's mean error, and its root-mean-square error in a change, were: density 1% low and 5% (45 cases); Young's modulus 18% low and 21% (29 cases); index 1% high and 3% (34 cases); dielectric constant κ 3% low and 37% (76 cases); Tauc gap 13% low and 23% (31 cases, and 1 with no value). Over amorphous materials of all sorts, they were 1% high and 2% for 50 bond lengths, and 1% high and 13% for 53 coordination numbers. No formation energy or thermal conductivity was compared.", "properties": {"density": {"bar": "met", "least_change_taken_as_resolved": "12%"}, "Young's modulus": {"bar": "missed, with an error in a change of 21% (23% among films), against a bar of 11% and 64% for predicting no change", "least_change_taken_as_resolved": "26%"}, "refractive index": {"bar": "missed, with an error in a change of 4.1% among films, against a bar of 3.5% and 19% for predicting no change", "least_change_taken_as_resolved": "7%"}, "dielectric constant κ": {"bar": "missed, with an error in a change of 37% (45% among films), against a bar of 15% and 90% for predicting no change", "least_change_taken_as_resolved": "57%"}, "Tauc gap": {"bar": "missed, with an error in a change of 23%, against a bar of 9% and 39% for predicting no change", "least_change_taken_as_resolved": "26%"}, "mean bond length": {"bar": "missed, with an error in a change of 2.7% among films, against a bar of 2% and 22% for predicting no change", "least_change_taken_as_resolved": "4%"}, "mean coordination number": {"bar": "missed, with an error in a change of 13% (15% among films), against a bar of 10% and 69% for predicting no change", "least_change_taken_as_resolved": "17%"}}}, "density_g_per_cm3": {"mean": 8.548, "standard_error": 0.095, "cells": 6}, "youngs_modulus_gpa": {"mean": 115.324, "standard_error": 7.576, "cells": 6}, "refractive_index": {"mean": 2.045, "standard_error": 0.014, "cells": 4}, "static_dielectric_constant": {"mean": 19.057, "standard_error": 1.007, "cells": 4}, "tauc_gap_ev": {"mean": 5.49, "standard_error": 0.045, "cells": 4}, "mean_coordination": {"mean": 6.324, "standard_error": 0.07, "cells": 6}, "mean_bond_length_angstrom": {"mean": 2.217, "standard_error": 0.007, "cells": 6}, "formation_energy_ev_per_atom": {"mean": -3.75, "standard_error": 0.01, "cells": 6}, "reuss_lower_bound_on_youngs_modulus_gpa": 101.218, "neighbours": {"Hf": {"O": {"number": 6.038, "median_distance_angstrom": 2.089}}, "La": {"O": {"number": 7.2, "median_distance_angstrom": 2.517}}, "Lu": {"O": {"number": 6.282, "median_distance_angstrom": 2.239}}, "O": {"Hf": {"number": 2.044, "median_distance_angstrom": 2.089}, "La": {"number": 0.831, "median_distance_angstrom": 2.517}, "Lu": {"number": 0.628, "median_distance_angstrom": 2.239}}}, "spectrum": {"note": "Near and below the gap it includes the defect states that so fast a quench leaves.", "photon_energy_ev": [4.5, 5.0, 5.5, 6.0, 6.5, 7.0, 7.5, 8.0, 8.5], "epsilon_2": [0.0, 0.0, 0.041, 0.392, 1.426, 3.034, 4.169, 4.746, 5.062]}, "notes_on_the_results": {"remarks": ["HSE06's highest filled and lowest empty levels at Γ, which may be a defect's, lie 5.44, 5.34, 4.90, 5.17 eV apart in the cells. It puts the six levels on each side of the gap 1.14 eV further apart, on average, than r²SCAN does.", "Tauc's line is fitted to the cells' mean r²SCAN spectrum of independent electrons, raised by that much, where α is 30,000 to 200,000 cm⁻¹. α first reaches 10,000 cm⁻¹ at 5.65 eV and 100,000 cm⁻¹ at 6.30 eV.", "The cells' own indices are 2.059, 2.035, 2.009, 2.074, and those cells' mean density is 8.536 g/cm³."]}, "run_times": ["melt and quench on the learned potential PET-MAD-S 1.6 (with VASP's single points, to correct its pressure), 6 runs (101 atoms): 7,529 to 10,247 s each on 4 vCPUs (AMD EPYC).", "r²SCAN+rVV10 relaxation in VASP, 6 runs (101 atoms): 1,767 to 10,335 s each on 16 vCPUs (AMD EPYC, Intel Xeon).", "r²SCAN response to a field in VASP, 4 runs (101 atoms): 3,349 to 4,864 s each on 16 vCPUs (AMD EPYC).", "r²SCAN+rVV10 force constants in VASP, 4 runs (101 atoms): 1,412 to 4,307 s each on 16 vCPUs (AMD EPYC).", "r²SCAN+rVV10 elastic constants in VASP, 6 runs (101 atoms): 1,940 to 11,593 s each on 16 vCPUs (AMD EPYC).", "HSE06 levels in VASP, 4 runs (101 atoms): 502 to 1,050 s each on 16 vCPUs (AMD EPYC).", "r²SCAN optical spectrum in VASP, 4 runs (101 atoms): 951 to 1,611 s each on 16 vCPUs (AMD EPYC, Intel Xeon)."]}